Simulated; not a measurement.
{"formula": "BaPt2InGa", "space_group": "P4/nmm", "property": "relaxed structure and formation energy", "method": {"name": "r²SCAN", "program": "our DFT code", "known_error": "On alloys and other crystals with few anions or none in our tests, it missed measured formation enthalpies by 0.05 eV per atom and volumes by 1.5% on average. Its competing phases and elements may have used any of our builds. Put on one zero, their energies agreed within 0.13 meV per atom in nine of ten, but about one magnetic run in fifty ended in another state."}, "notes": ["A learned potential took the relaxation's first steps, and DFT finished it. No distortion of lower symmetry was looked for, except any that an order of spins or orbitals brings, so the crystal may be unstable against one.", "The values with spin–orbit coupling rest on a further run, with no atom moved. All the others leave it out. In our tests on six compounds, our DFT code and VASP differed by 0.01 eV per atom on average in the coupling's effect on the formation energy.", "The hull is built from a list of measured and predicted phases of these elements, in the same method. Most of those were relaxed by a learned potential and then loosely by DFT, which in a few left the potential's cell as it was.", "In our tests the cohesive energies of 22 transition metals missed by 0.4 eV per atom on average, and a compound carries its elements' errors in proportion.", "The states at the Fermi level are averaged over about 0.1 eV.", "A label such as Pt1 counts that element's sites, in the structure's order.", "The formation energy is relative to bcc Ba, fcc Pt, tetragonal In and α-Ga.", "Our list of phases has no other structure of this formula, so none was compared."], "values": {"formation_energy_eV_per_atom": -0.857, "energy_above_hull_meV_per_atom": 2, "cohesive_energy_eV_per_atom": 4.58, "band_gap_eV": 0.0, "states_at_fermi_level_per_eV_per_atom": 0.5, "unenhanced_sommerfeld_coefficient_mJ_per_K2_per_mol_of_atoms": 1.17, "density_g_per_cm3": 10.51, "volume_Å3_per_atom": 22.49, "magnetic_order": "none", "formation_energy_with_spin_orbit_eV_per_atom": -0.823, "band_gap_with_spin_orbit_eV": 0.0, "states_at_fermi_level_with_spin_orbit_per_eV_per_atom": 0.5, "dimensions_of_bonding": 3, "is_polar": false, "nearest_neighbours_Å": {"Pt–Ga": 2.58, "Pt–In": 2.79, "Ba–Pt": 3.39}, "neighbours": {"Ba": "8 Pt (4 at 3.39 and 4 at 3.48 Å), 5 Ga (4 at 3.51 and 1 at 3.66 Å) and 4 In at 3.65 Å", "Pt1": "4 Ga at 2.58 Å, 4 Pt at 3.25 Å and 4 Ba at 3.39 Å", "Pt2": "1 Ga at 2.58 Å, 4 In at 2.79 Å and 4 Ba at 3.48 Å", "In": "4 Pt at 2.79 Å, 4 In at 3.25 Å and 4 Ba at 3.65 Å [distorted cuboctahedron]", "Ga": "5 Pt at 2.58 Å and 5 Ba (4 at 3.51 and 1 at 3.66 Å)"}, "shortest_distances_of_other_pairs_Å": {"Ga–Ga": 4.0}, "lowest_mixture_of_other_formulas": [{"formula": "BaPt2Ga2", "space_group": "P2_1/c", "share_of_atoms": 0.326, "formation_energy_eV_per_atom": -0.92, "structure_is_from": "the Materials Project"}, {"formula": "Ba3Pt4In4", "space_group": "Immm", "share_of_atoms": 0.239, "formation_energy_eV_per_atom": -0.833, "structure_is_from": "OQMD"}, {"formula": "Ba4Pt9In13", "space_group": "P-6m2", "share_of_atoms": 0.226, "formation_energy_eV_per_atom": -0.765, "structure_is_by_analogy": true}, {"formula": "BaPt3Ga2", "space_group": "P6/mmm", "share_of_atoms": 0.209, "formation_energy_eV_per_atom": -0.895, "structure_is_from": "OQMD"}], "energy_above_that_mixture_meV_per_atom": 2}, "structure": {"origin_choice": 2, "cell": {"a": 4.595, "c": 10.652}, "sites": [["Ba", "2c", 0.25, 0.25, 0.2341], ["Pt", "2a", 0.75, 0.25, 0], ["Pt", "2c", 0.25, 0.25, 0.648], ["In", "2b", 0.75, 0.25, 0.5], ["Ga", "2c", 0.25, 0.25, 0.8906]], "relaxed_in": "r²SCAN", "before_relaxation": {"source": "a calculated one from the Open Quantum Materials Database", "space_group": "P4/nmm", "origin_choice": 2, "cell": {"a": 4.645, "c": 10.729}, "sites": [["Ba", "2c", 0.25, 0.25, 0.2334], ["Pt", "2a", 0.75, 0.25, 0], ["Pt", "2c", 0.25, 0.25, 0.6487], ["In", "2b", 0.75, 0.25, 0.5], ["Ga", "2c", 0.25, 0.25, 0.8904]]}}, "notes_on_the_results": {"notes": ["No lower state came from starting with parallel or opposed spins."]}, "run_times": {"relaxation_and_ground_state": ["The learned potential PET-MAD, first guess at the structure, which DFT may not use (10 atoms): 10 s on 4 vCPUs (AMD EPYC).", "Our DFT code, r²SCAN single point, 8 runs: from 10 s (10 atoms, 144 k-points, light settings) to 34 s (20 atoms, 72 k-points, spin-polarised, light settings) on 4 vCPUs (AMD EPYC), summing to 2.9 min.", "Our DFT code, r²SCAN single point, 2 runs (20 atoms, 72 k-points, spin-polarised, light settings): 16 to 18 s each on 16 vCPUs (AMD EPYC).", "Our DFT code, r²SCAN relaxation (10 atoms, 192 k-points, 5 steps): 11 s on 16 vCPUs (AMD EPYC).", "Our DFT code, r²SCAN single point with band energies (10 atoms, 196 k-points, bands at 121 k-points): 12 s on 16 vCPUs (AMD EPYC).", "Our DFT code, r²SCAN single point with density of states (10 atoms, 147 k-points, 1,176-point k-mesh for the density of states): 14 s on 16 vCPUs (AMD EPYC).", "Our DFT code, r²SCAN+SOC single point with density of states (10 atoms, 147 k-points, 1,176-point k-mesh for the density of states): 30 s on 16 vCPUs (AMD EPYC).", "Together these used 39 vCPU-minutes."]}}